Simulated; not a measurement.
{"material": "amorphous Hf₀.₇Ga₀.₃O₁.₈₅ on In₂AsP", "family": "amorphous insulators on silicon, germanium and other cubic channels", "design": {"channel": "In2AsP", "host": "Hf", "guest": "Ga", "share": 0.3, "nitrogen": 0}, "what": "one cell of amorphous Hf₀.₇Ga₀.₃O₁.₈₅", "formula": "Ga12Hf28O74", "method": "Quenched from the melt with the learned potential PET-MAD, which also gave the vibrations, and relaxed with its cell in r²SCAN (our DFT code). The gap with vibrations is from one snapshot, so its difference from the gap at rest is noisy. A gap is at Γ. It passes over one filled level for every 20 anions, and up to as many empty ones that are spread over fewer than ten atoms. The optical permittivity is from r²SCAN in VASP.", "check_against_measurements": {"summary": "This method failed its check, against internal photoemission from one group on 12 channels and photoemission from seven groups on silicon. Between channels, a change in the insulator's conduction edge over the channel's valence edge was 0.68 eV off (root mean square), where 0.5 was allowed and predicting no change gives 0.70. A change of insulator was 0.69 eV off for electrons, against 0.64, and 0.87 for holes, against 0.92. Without silica, both were about twice as far off as predicting no change. Against internal photoemission, the conduction edges of insulators other than silica lay 0.5 eV too low on silicon, on average, and 0.5 eV too high on germanium. Barriers for holes were 0.7 eV too high on average, and Al₂O₃'s and HfO₂'s on silicon 0.9 to 2.3 eV too high. Nine of the alloy channels weren't compared, SiGe among them. The channel's gap, which the barrier for electrons subtracts, is unchecked, as are the density, the permittivity and the bonds.", "properties": {}}, "caveats": ["By our own rule, a cell is partly crystallised if its cations' strongest Bragg peak is over half a perfect crystal's. Glassy ones have 0.15 to 0.4 of it, and some lie between.", "The hybrid's gaps of these glasses can miss those of real films by about 2 eV either way. Silica's is 9.9 eV against a measured 8.9 (Afanas'ev and Stesmans, 2000)."], "quench_ps": 14.4, "partly_crystallised": false, "density_g_cm3": 7.348, "optical_permittivity_zz": 3.684, "gap_ev": {"r2scan": 4.225, "hse06": 5.316, "dielectric_dependent_pbe0": 6.269, "dielectric_dependent_pbe0_with_vibrations": 5.921}, "cations": {"Ga": {"anions_around": 4.333, "median_bond_angstrom": 1.874}, "Hf": {"anions_around": 6.143, "median_bond_angstrom": 2.092}}, "largest_force_left_ev_angstrom": 0.03, "structure_from_learned_potential": {"lattice_angstrom": [[11.67, 0.0, 0.0], [0.0, 11.67, 0.0], [0.0, 0.0, 11.67]], "sites_fractional": [["Ga", 0.3374, 0.3902, 0.1265], ["O", 0.4782, 0.7892, 0.5211], ["O", 0.7522, 0.3808, 0.9453], ["O", 0.2988, 0.1497, 0.7036], ["O", 0.487, 0.2636, 0.7296], ["O", 0.9801, 0.4065, 0.8581], ["Ga", 0.9604, 0.3421, 0.2385], ["Ga", 0.0837, 0.7233, 0.9768], ["O", 0.3778, 0.9262, 0.726], ["Hf", 0.0884, 0.7913, 0.3901], ["O", 0.683, 0.4487, 0.7436], ["O", 0.8996, 0.031, 0.1524], ["Hf", 0.4722, 0.4745, 0.3592], ["Hf", 0.4651, 0.0856, 0.7705], ["O", 0.065, 0.8778, 0.0275], ["O", 0.1731, 0.3483, 0.8549], ["O", 0.4128, 0.2527, 0.1536], ["Hf", 0.4514, 0.9001, 0.0648], ["O", 0.0374, 0.2611, 0.6286], ["O", 0.2152, 0.3073, 0.4244], ["Hf", 0.6681, 0.771, 0.6015], ["Ga", 0.8755, 0.2379, 0.6166], ["O", 0.9518, 0.6503, 0.0049], ["O", 0.4285, 0.6541, 0.7654], ["Ga", 0.8321, 0.4031, 0.8091], ["Hf", 0.2796, 0.1465, 0.0767], ["O", 0.62, 0.1743, 0.8634], ["O", 0.7935, 0.6492, 0.6285], ["O", 0.5633, 0.8399, 0.1775], ["O", 0.6111, 0.4473, 0.4554], ["O", 0.5994, 0.4286, 0.2382], ["O", 0.0502, 0.599, 0.7236], ["O", 0.0384, 0.7418, 0.5433], ["O", 0.3578, 0.5154, 0.4879], ["Hf", 0.4486, 0.1347, 0.3088], ["Hf", 0.4486, 0.592, 0.9312], ["O", 0.469, 0.9669, 0.3733], ["O", 0.3154, 0.4641, 0.2678], ["O", 0.1448, 0.6613, 0.1207], ["Hf", 0.184, 0.4686, 0.4057], ["Hf", 0.9503, 0.598, 0.5739], ["O", 0.8779, 0.078, 0.6084], ["Hf", 0.4065, 0.9529, 0.543], ["O", 0.2881, 0.9769, 0.0353], ["O", 0.2332, 0.8832, 0.4495], ["O", 0.2792, 0.0988, 0.248], ["Hf", 0.9944, 0.0606, 0.3068], ["Ga", 0.7815, 0.1628, 0.8988], ["O", 0.193, 0.6518, 0.3485], ["O", 0.4861, 0.2908, 0.3799], ["Ga", 0.1908, 0.8915, 0.1234], ["Hf", 0.3242, 0.3035, 0.7853], ["Hf", 0.5855, 0.3508, 0.8437], ["Hf", 0.9859, 0.582, 0.1539], ["O", 0.5617, 0.337, 0.0195], ["Hf", 0.6713, 0.3061, 0.3652], ["O", 0.2392, 0.3625, 0.6482], ["O", 0.4461, 0.7676, 0.9508], ["Hf", 0.0569, 0.307, 0.9819], ["Hf", 0.7181, 0.4924, 0.5799], ["Ga", 0.4613, 0.8136, 0.7984], ["O", 0.5245, 0.0465, 0.6163], ["Hf", 0.9757, 0.0306, 0.0007], ["O", 0.2656, 0.726, 0.6181], ["O", 0.0305, 0.2072, 0.2374], ["O", 0.6694, 0.889, 0.4599], ["O", 0.9834, 0.4137, 0.0947], ["O", 0.6003, 0.5651, 0.9941], ["O", 0.1009, 0.0969, 0.4444], ["O", 0.4718, 0.0564, 0.1455], ["O", 0.3553, 0.5407, 0.0687], ["O", 0.6052, 0.8239, 0.7428], ["O", 0.9486, 0.9084, 0.4063], ["O", 0.8925, 0.4437, 0.6581], ["O", 0.8317, 0.0974, 0.3572], ["O", 0.0404, 0.8933, 0.7475], ["Hf", 0.0783, 0.4161, 0.7104], ["O", 0.5851, 0.6113, 0.5926], ["O", 0.9201, 0.1987, 0.9756], ["Hf", 0.2984, 0.6448, 0.2108], ["Hf", 0.8136, 0.9728, 0.4836], ["O", 0.1185, 0.1284, 0.0056], ["O", 0.0835, 0.4892, 0.5387], ["O", 0.4289, 0.4369, 0.8513], ["O", 0.0462, 0.4625, 0.2971], ["O", 0.3214, 0.8088, 0.1673], ["O", 0.8431, 0.5308, 0.4474], ["O", 0.1921, 0.7228, 0.8702], ["O", 0.3799, 0.1893, 0.9288], ["O", 0.5053, 0.9989, 0.9277], ["O", 0.6279, 0.1566, 0.2828], ["O", 0.9581, 0.693, 0.2952], ["Ga", 0.2252, 0.0202, 0.3741], ["Hf", 0.4087, 0.643, 0.5928], ["O", 0.3295, 0.1018, 0.4733], ["O", 0.7662, 0.3011, 0.5147], ["O", 0.8091, 0.5494, 0.1835], ["O", 0.814, 0.248, 0.7637], ["Hf", 0.5527, 0.8027, 0.3391], ["O", 0.4514, 0.6494, 0.3071], ["Hf", 0.132, 0.7526, 0.7146], ["Ga", 0.7728, 0.136, 0.2015], ["Hf", 0.1983, 0.2073, 0.5555], ["Ga", 0.8112, 0.6262, 0.3249], ["O", 0.21, 0.3145, 0.0781], ["O", 0.1153, 0.9296, 0.259], ["O", 0.7105, 0.1331, 0.0559], ["O", 0.8599, 0.016, 0.8676], ["Ga", 0.9043, 0.9613, 0.7235], ["O", 0.8024, 0.3019, 0.2374], ["O", 0.8132, 0.8728, 0.6296], ["Hf", 0.5414, 0.1641, 0.0296], ["Hf", 0.6863, 0.455, 0.0887], ["O", 0.6828, 0.6974, 0.3628]]}, "structure_after_r2scan": {"lattice_angstrom": [[11.697, 0.046, -0.192], [0.046, 11.692, -0.048], [-0.192, -0.048, 11.6]], "sites_fractional": [["Ga", 0.3336, 0.3912, 0.1281], ["O", 0.4793, 0.7914, 0.5192], ["O", 0.7503, 0.3832, 0.9452], ["O", 0.2982, 0.1489, 0.702], ["O", 0.482, 0.2651, 0.7311], ["O", 0.9789, 0.4067, 0.86], ["Ga", 0.9591, 0.3459, 0.2389], ["Ga", 0.0821, 0.7199, 0.978], ["O", 0.3842, 0.9245, 0.7242], ["Hf", 0.0897, 0.7926, 0.394], ["O", 0.6796, 0.444, 0.7406], ["O", 0.9021, 0.0289, 0.1485], ["Hf", 0.4718, 0.473, 0.3614], ["Hf", 0.4662, 0.0865, 0.77], ["O", 0.0653, 0.8755, 0.0259], ["O", 0.1683, 0.3366, 0.8555], ["O", 0.4119, 0.2549, 0.1539], ["Hf", 0.4505, 0.9005, 0.0638], ["O", 0.0362, 0.2602, 0.6258], ["O", 0.2152, 0.3099, 0.4248], ["Hf", 0.6711, 0.7724, 0.596], ["Ga", 0.8756, 0.2353, 0.616], ["O", 0.9491, 0.6505, 0.002], ["O", 0.4354, 0.653, 0.7648], ["Ga", 0.8298, 0.4022, 0.8104], ["Hf", 0.2808, 0.1453, 0.0742], ["O", 0.6189, 0.1749, 0.8624], ["O", 0.796, 0.6502, 0.6284], ["O", 0.5644, 0.8407, 0.1785], ["O", 0.6129, 0.446, 0.4561], ["O", 0.5971, 0.4325, 0.2389], ["O", 0.0543, 0.5978, 0.725], ["O", 0.0402, 0.7408, 0.5451], ["O", 0.36, 0.5152, 0.4906], ["Hf", 0.4483, 0.1358, 0.3084], ["Hf", 0.442, 0.5934, 0.9331], ["O", 0.4667, 0.9669, 0.3713], ["O", 0.3122, 0.4655, 0.2695], ["O", 0.141, 0.6599, 0.125], ["Hf", 0.1846, 0.4714, 0.4108], ["Hf", 0.9514, 0.5988, 0.574], ["O", 0.8792, 0.0758, 0.6075], ["Hf", 0.4054, 0.9532, 0.5418], ["O", 0.2864, 0.9745, 0.0331], ["O", 0.2357, 0.8881, 0.4534], ["O", 0.2787, 0.1008, 0.2463], ["Hf", 0.9939, 0.0597, 0.3044], ["Ga", 0.7799, 0.1596, 0.8944], ["O", 0.1959, 0.6547, 0.3531], ["O", 0.4885, 0.2906, 0.38], ["Ga", 0.1929, 0.8915, 0.123], ["Hf", 0.3217, 0.3029, 0.789], ["Hf", 0.5831, 0.3527, 0.8446], ["Hf", 0.9813, 0.5832, 0.1535], ["O", 0.5644, 0.3337, 0.0215], ["Hf", 0.672, 0.3081, 0.3616], ["O", 0.2359, 0.3636, 0.6515], ["O", 0.4516, 0.7688, 0.9492], ["Hf", 0.0535, 0.3045, 0.9836], ["Hf", 0.7196, 0.4952, 0.5815], ["Ga", 0.4717, 0.8131, 0.7978], ["O", 0.5239, 0.0492, 0.6171], ["Hf", 0.9759, 0.0278, 0.9982], ["O", 0.2675, 0.7262, 0.6217], ["O", 0.0244, 0.2086, 0.2398], ["O", 0.6673, 0.896, 0.4569], ["O", 0.9797, 0.4147, 0.0941], ["O", 0.5939, 0.561, 0.9951], ["O", 0.1028, 0.0977, 0.4432], ["O", 0.4658, 0.0581, 0.1433], ["O", 0.3516, 0.5412, 0.0704], ["O", 0.6119, 0.8229, 0.7396], ["O", 0.9512, 0.91, 0.4049], ["O", 0.8909, 0.4452, 0.66], ["O", 0.8314, 0.0975, 0.3531], ["O", 0.0432, 0.8899, 0.7515], ["Hf", 0.0753, 0.4131, 0.7124], ["O", 0.5866, 0.6136, 0.5906], ["O", 0.9182, 0.1963, 0.9746], ["Hf", 0.2963, 0.6447, 0.2141], ["Hf", 0.8146, 0.9731, 0.4788], ["O", 0.1169, 0.1253, 0.0074], ["O", 0.0803, 0.4865, 0.5387], ["O", 0.4249, 0.4372, 0.8545], ["O", 0.0474, 0.4659, 0.2967], ["O", 0.3235, 0.8064, 0.1664], ["O", 0.8435, 0.5288, 0.4466], ["O", 0.1954, 0.7169, 0.8779], ["O", 0.3808, 0.1876, 0.9299], ["O", 0.5077, 0.9991, 0.93], ["O", 0.6261, 0.1608, 0.2722], ["O", 0.9578, 0.6938, 0.2986], ["Ga", 0.2265, 0.0224, 0.3715], ["Hf", 0.412, 0.6463, 0.5918], ["O", 0.3314, 0.1051, 0.4718], ["O", 0.7694, 0.2979, 0.5104], ["O", 0.8065, 0.5538, 0.1838], ["O", 0.8145, 0.2471, 0.7622], ["Hf", 0.551, 0.8037, 0.3393], ["O", 0.4523, 0.649, 0.3103], ["Hf", 0.1365, 0.75, 0.7189], ["Ga", 0.7743, 0.1378, 0.199], ["Hf", 0.1985, 0.2082, 0.5539], ["Ga", 0.8108, 0.6294, 0.3275], ["O", 0.2072, 0.3128, 0.0801], ["O", 0.1186, 0.9306, 0.2586], ["O", 0.7129, 0.1289, 0.0525], ["O", 0.8584, 0.0132, 0.8632], ["Ga", 0.9073, 0.9585, 0.7215], ["O", 0.7998, 0.306, 0.2319], ["O", 0.8178, 0.871, 0.6228], ["Hf", 0.5431, 0.1628, 0.0325], ["Hf", 0.6849, 0.4531, 0.0911], ["O", 0.6855, 0.7013, 0.3748]]}, "run_times": ["r²SCAN and HSE06 on the channel's crystal in our DFT code (8 atoms): 118 s on 16 vCPUs (AMD EPYC).", "melt, quench and vibrations of the glass with PET-MAD, 6 runs (114 atoms): 1,248 to 3,515 s each on 4 vCPUs (AMD EPYC, Intel Xeon).", "r²SCAN relaxation of the glass in our DFT code, 6 runs (114 atoms): 141 to 385 s each on 16 vCPUs (AMD EPYC).", "levels of the glass in our DFT code, once with HSE06 and twice with dielectric-dependent PBE0, 6 runs (114 atoms): 635 to 1,113 s each on 16 vCPUs (AMD EPYC, Intel Xeon).", "melt and quench of the insulator on the channel with PET-MAD, 10 runs (251 atoms): 736 to 4,495 s each on 16 vCPUs (AMD EPYC, Intel Xeon).", "r²SCAN relaxation of the stack in our DFT code, 10 runs (251 atoms): 392 to 1,135 s each on 16 vCPUs (AMD EPYC, Intel Xeon)."]}